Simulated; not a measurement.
{"material": "amorphous Al₆₀Sr₄₀ oxide", "nominal_atomic_percent": {"Al": 26.09, "O": 56.52, "Sr": 17.39}, "how_its_cells_were_made": "The learned potential PET-MAD-S 1.6 cooled 6 melts of about 100 atoms (starting temperature 3200 to 4000 K) at 71 to 88 K/ps, with its pressure corrected to DFT's, to 45% of their starting temperature, and then to 300 K in a few ps. VASP, in r²SCAN+rVV10 without spin, then relaxed each glass's atoms and volume at 0 K. Springs kept the hot anions from pairing. So fast a quench leaves more disorder than a real glass has, and the composition may really crystallise or unmix.", "cell": "Number 6 of 6. One cell's values scatter about the glass's.", "atoms_in_the_cell": {"Al": 26, "O": 56, "Sr": 17}, "structure": {"method": "A learned potential's quench, last relaxed in r²SCAN+rVV10 by our DFT code.", "cubic_cell_side_angstrom": 11.157, "positions_angstrom": {"Al": [[7.5, 0.6, 6.71], [0.47, 3.94, 10.13], [1.09, 6.22, 8.74], [6.69, 3.13, 8.26], [4.08, 6.22, 4.73], [8.12, 3.74, 2.59], [8.17, 3.52, 10.75], [3.16, 10.67, 0.95], [4.07, 6.85, 7.93], [4.57, 10.1, 6.88], [10.14, 1.28, 2.47], [8.26, 2.63, 5.11], [5.63, 8.94, 4.17], [10.3, 4.32, 4.11], [10.45, 10.79, 7.84], [0.73, 1.11, 10.67], [4.05, 2.09, 1.89], [10.7, 8.36, 9.69], [6.81, 5.89, 9.27], [6.64, 6.12, 1.0], [5.49, 3.9, 3.02], [10.89, 7.95, 6.54], [0.78, 7.16, 3.96], [5.45, 8.89, 0.83], [1.45, 2.03, 3.87], [7.92, 8.38, 10.82]], "O": [[2.49, 6.6, 3.96], [7.44, 2.3, 9.65], [10.76, 1.31, 0.82], [10.92, 9.06, 8.05], [1.33, 5.07, 0.05], [10.98, 5.88, 4.68], [0.21, 0.09, 6.46], [0.29, 0.72, 3.56], [7.14, 5.02, 10.81], [2.42, 2.09, 2.43], [5.46, 7.21, 4.4], [9.46, 9.17, 10.6], [3.74, 5.99, 6.44], [5.51, 9.44, 2.49], [7.43, 4.71, 8.16], [3.38, 11.07, 7.72], [5.17, 2.1, 3.24], [7.6, 7.43, 9.37], [2.7, 6.78, 9.08], [0.72, 3.6, 3.85], [4.48, 9.92, 5.15], [7.96, 2.74, 1.15], [7.97, 0.86, 5.03], [7.25, 2.36, 6.78], [1.52, 2.53, 10.08], [3.98, 9.41, 11.15], [7.06, 3.5, 4.11], [6.78, 9.7, 11.08], [9.13, 11.0, 2.31], [9.21, 7.5, 6.34], [4.29, 4.56, 4.14], [0.81, 6.73, 7.09], [4.59, 8.52, 7.68], [7.31, 9.2, 4.68], [5.15, 5.95, 8.95], [5.24, 7.12, 0.77], [9.33, 5.02, 2.78], [0.91, 8.45, 10.73], [9.34, 2.57, 3.4], [2.41, 9.84, 2.28], [0.9, 4.46, 8.44], [7.98, 7.29, 1.06], [4.41, 0.78, 0.83], [6.7, 5.03, 2.33], [2.4, 2.0, 5.36], [8.73, 10.8, 7.52], [9.86, 3.92, 10.38], [0.39, 8.58, 5.0], [4.96, 2.83, 8.4], [4.41, 3.77, 1.4], [9.5, 3.78, 5.63], [10.89, 0.5, 9.3], [1.92, 11.07, 10.95], [6.08, 10.94, 7.29], [10.64, 6.63, 9.42], [0.4, 7.44, 2.3]], "Sr": [[2.25, 4.56, 2.29], [2.49, 9.33, 9.18], [4.77, 2.52, 5.66], [9.64, 10.33, 4.73], [8.73, 0.41, 10.81], [1.67, 4.79, 5.92], [3.73, 4.33, 10.08], [0.11, 9.76, 1.46], [5.12, 0.62, 9.6], [6.83, 0.31, 2.83], [7.33, 8.65, 7.25], [8.02, 6.83, 4.07], [10.25, 6.13, 0.76], [9.63, 5.26, 7.51], [2.1, 10.37, 4.69], [2.6, 7.56, 1.04], [1.65, 1.6, 7.62]]}}, "density": {"method": "The volume that VASP's r²SCAN+rVV10 gave after the learned potential's quench.", "known_error": "It was 4% from the measured density (root mean square) in 45 oxide glasses and dense films.", "g_per_cm3": 3.69}, "thermal_conductivity": {"method": "Calculated by the harmonic theory of Allen and Feldman, in r²SCAN+rVV10 without spin, by our plane-wave PAW DFT code. That relaxed the cell's atoms again at its volume, to 0.003 eV/Å, and found its force constants by perturbation theory, at 500 eV and Γ. They were interpolated to 4×4×4 wavevectors, with the long-ranged forces of the Born charges. A mode's diffusivity sums its couplings to the others by the heat flux, and we gave that sum's delta function a Gaussian's standard deviation of 1.2 meV, which is four spacings of the lower half of the modes. The modes have Bose–Einstein statistics, and the structure is frozen at every temperature. Anharmonicity, the long free paths of sound waves, any electrons' heat and a film's interfaces are left out.", "known_error": "It usually reads low, and it failed its check on films. For about 55 bulk oxide glasses at room temperature, it gave a median 0.8 of the measured value, and 0.65 to 1.1 for eight in ten. About a quarter of those were measured as diffusivities, which we multiplied by our own heat capacities. For 19 oxide and nitride films the median was 0.8 too, but that range was 0.5 to 1.6, and it predicted the changes between one laboratory's films no better than assuming none. In–Zn and In–Ga–Zn oxides read 0.45 to 0.75, and no oxide of Hf or Zr could be checked. Other temperatures are nearly unchecked, and the cold values can be much lower still, as Si₃N₄'s was at 100 K.", "at_300_k_w_per_m_k": 0.832, "along_x_y_and_z_at_300_k_w_per_m_k": [0.885, 0.824, 0.786], "by_temperature_w_per_m_k": {"100 K": 0.419, "150 K": 0.582, "200 K": 0.695, "250 K": 0.775, "300 K": 0.832, "400 K": 0.905, "500 K": 0.946, "600 K": 0.972}}, "dielectric_response": {"method": "Perturbation theory in r²SCAN+rVV10 by our DFT code, on a shifted 2×2×2 mesh, with the ions' part from the harmonic modes at Γ. One soft mode can dominate that part in a cell.", "known_error": "These weren't themselves checked against measurements. In 356 oxide cells both constants were a median 2% above those of a method in VASP, whose static constant erred by about 25% against measured oxides. That one was 1.6 to 1.8 times too high for five of nine films with much La or Zr, and only 0.4 to 0.6 of the four highest measured constants, those of Nb₂O₅, SrTa₂O₆, LaLuO₃ and a bismuth borate.", "electronic_dielectric_constant": 2.87, "static_dielectric_constant": 10.6, "mean_born_charges_e": {"Al": 2.52, "O": -1.9, "Sr": 2.41}}, "run_times": ["r²SCAN+rVV10 relaxation, perturbation theory with a field and Allen–Feldman sums in our DFT code (99 atoms): 388 s on 16 vCPUs (AMD EPYC)."]}